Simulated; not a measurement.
{"formula": "LiBaNpSe3", "space_group": "Cmcm", "property": "magnetic ground state among collinear orders", "method": {"name": "r²SCAN+rVV10", "program": "dft", "known_error": "On compounds of Ce, Yb and the actinides in our tests, it told rightly whether a magnet has a net moment or is an antiferromagnet in 29 of 41, and gave moments to 30 of 43 that have no magnetic order."}, "notes": ["The moments are spins alone, and a site's is that within a sphere whose radius is about 0.4 of its atom's shortest bond.", "A label such as Se2 counts that element's sites, in the structure's order.", "The values with spin–orbit coupling rest on a further run, with no atom moved and the spins started along c. All the others leave it out. A small change in an actinide's spin doesn't show that the coupling matters little.", "A partly filled 5f shell has several states in r²SCAN, and a calculation can end in one that is up to 0.1 eV per atom above the lowest, with another gap and another ranking of the magnetic orders.", "The moments on neptunium are the spins alone, without the orbital moment, which opposes the spin and is usually as large or larger. The real moments on neptunium, and their order, may be quite different, or they may vanish.", "r²SCAN puts the filled 5f levels of neptunium too high and the empty ones too low, so the real gap may be much wider than r²SCAN's.", "The ground state's two gaps alone don't show whether spin–orbit coupling has inverted the bands.", "With spin–orbit coupling a gap in r²SCAN+rVV10 is usually too narrow, unless the bands are inverted, so it needn't be nearer the real one than the gap without."], "caution": "Some of these results are doubtful; see the notes after them.", "values": {"magnetic_order": "ferromagnetic", "kind_of_order_is_decided_in_this_method": false, "net_moment_μB_per_formula_unit": 4.0, "magnetisation_T": 0.28, "site_moments_μB": {"Np": 3.73, "Se2": -0.03}, "with_spin_orbit": {"sizes_of_spin_moments_μB": {"Np": 3.59}, "net_spin_moment_μB_per_formula_unit": 3.87}, "without_it_on_the_same_k_points": {"sizes_of_spin_moments_μB": {"Np": 3.73}, "net_spin_moment_μB_per_formula_unit": 4.0}, "list_of_orders": [{"order": "spins opposed in none of the Np–Np pairs at 4.31 Å, none at 5.48 Å and all at 7.28 Å", "energy_meV_per_magnetic_atom": -0.1}, {"order": "parallel spins", "energy_meV_per_magnetic_atom": 0}, {"order": "spins opposed in none of the Np–Np pairs at 4.31 Å, half at 5.48 Å and none at 7.28 Å", "energy_meV_per_magnetic_atom": 1.4}, {"order": "spins opposed in none of the Np–Np pairs at 4.31 Å, half at 5.48 Å and all at 7.28 Å", "energy_meV_per_magnetic_atom": 1.6}, {"order": "spins opposed in none of the Np–Np pairs at 4.31 Å, all at 5.48 Å and all at 7.28 Å", "energy_meV_per_magnetic_atom": 3.3}]}, "structure": {"cell": {"a": 4.315, "b": 13.913, "c": 10.956}, "sites": [["Li", "4c", 0, 0.4716, 0.25], ["Ba", "4c", 0, 0.747, 0.25], ["Np", "4a", 0, 0, 0], ["Se", "4c", 0, 0.0709, 0.25], ["Se", "8f", 0, 0.3642, 0.0648]], "relaxed_in": "r²SCAN+rVV10", "starting_structure": "a calculated one from the Open Quantum Materials Database"}, "ground_state": {"method": "r²SCAN+rVV10", "program": "dft", "energy_above_hull_meV_per_atom": 0}, "notes_on_the_results": {"notes": ["By their coarse meshes of k-points, the list's energies can be several meV off.", "The magnetic order is undecided, since the lowest states are too close to rank with confidence. One of them has opposed spins and no net moment, and the values are for another. The pairs that Se bridges at over 140° are Np–Se–Np at 5.48 Å (140°).", "This is the lowest state found from ten collinear starts. The list's distances and energies, per Np, are from rougher runs with fewer k-points, on the structure relaxed from parallel spins. With the full k-points, and relaxed only where that promised a gain, the best other state lies 0.4 meV per Np higher. The gap depends on the order: in r²SCAN+rVV10 and on the same k-points, another state, with opposed spins and no net moment, has a gap that is 0.18 eV wider. The list leaves out further states, from +3.7 up.", "A run with spin–orbit coupling can settle in several states, so it was started both afresh and from the saved density of a run without the coupling. The start from the density gives the values with the coupling, since it ended 23 meV per Np atom below the fresh start, which had no gap, or one under 0.05 eV. These starts can't rule out a still lower state. Each run that read the density was on the DFT code, and its time includes a repeat of the run that saved it."]}}